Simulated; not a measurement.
{"material": "amorphous Hf₅₉La₄₁ oxide", "family": "amorphous high-κ oxides", "design": {"base": "Hf", "second": "La", "second_percent": 41, "third": null, "third_percent": 0, "fourth": null, "fourth_percent": 0, "nitrogen": 0}, "nominal_atomic_percent": {"Hf": 21.11, "La": 14.67, "O": 64.22}, "method": "One cell of this glass, which learned potentials quenched from the melt and DFT then relaxed. One cell's values scatter about the glass's. Springs kept the hot anions from pairing. So fast a quench leaves more disorder than a real glass has, and the composition may really crystallise or unmix. VASP then calculated the cells in r²SCAN+rVV10 at one k-point, without spin. A cell counts as relaxed if no force is over 0.15 eV/Å. A learned potential proposes how the ions follow a strain or a field, and directions in which it slides are pinned. That can leave one cell's modulus a fifth too high. The moduli are Voigt's averages, an upper bound. Neighbours are counted within 1.32 times the cation's usual distance to its three nearest anions, and their means are over the cations. The mean bond length averages each kind of bond's median. The formation energy is from the elements' crystals and molecules, whose runs had their own cutoff and k-meshes, with no correction. The electrons' responses are plain r²SCAN's. The spectrum is of independent electrons on a finer mesh, with the empty bands raised by HSE06's shift. Tauc's line is fitted where α is 30,000 to 200,000 per cm, and no gap is given where it ends well below the cells' lowest transitions. The index is at 633 nm, from ε∞ in a finite field, with that spectrum's dispersion.", "check_against_measurements": {"summary": "Against measurements on dense films and bulk glasses of oxides and oxynitrides, this method's mean error, and its root-mean-square error in a change, were: density 1% low and 5% (45 cases); Young's modulus 18% low and 21% (29 cases); index 1% high and 3% (34 cases); dielectric constant κ 3% low and 37% (76 cases); Tauc gap 13% low and 23% (31 cases, and 1 with no value). Over amorphous materials of all sorts, they were 1% high and 2% for 50 bond lengths, and 1% high and 13% for 53 coordination numbers. No formation energy or thermal conductivity was compared.", "properties": {"density": {"bar": "met", "least_change_taken_as_resolved": "12%"}, "Young's modulus": {"bar": "missed, with an error in a change of 21% (23% among films), against a bar of 11% and 64% for predicting no change", "least_change_taken_as_resolved": "26%"}, "refractive index": {"bar": "missed, with an error in a change of 4.1% among films, against a bar of 3.5% and 19% for predicting no change", "least_change_taken_as_resolved": "7%"}, "dielectric constant κ": {"bar": "missed, with an error in a change of 37% (45% among films), against a bar of 15% and 90% for predicting no change", "least_change_taken_as_resolved": "57%"}, "Tauc gap": {"bar": "missed, with an error in a change of 23%, against a bar of 9% and 39% for predicting no change", "least_change_taken_as_resolved": "26%"}, "mean bond length": {"bar": "missed, with an error in a change of 2.7% among films, against a bar of 2% and 22% for predicting no change", "least_change_taken_as_resolved": "4%"}, "mean coordination number": {"bar": "missed, with an error in a change of 13% (15% among films), against a bar of 10% and 69% for predicting no change", "least_change_taken_as_resolved": "17%"}}}, "known_limit": "In the comparison with measurements, five of nine films with much La or Zr had a calculated κ of 1.6 to 1.8 times the measured one, though two of LaLuO₃ had a third too little. So a rise in κ that comes from adding either may not be real.", "atoms_in_the_cell": {"Hf": 21, "La": 14, "O": 63}, "density_g_per_cm3": 7.934, "youngs_modulus_gpa": 101.818, "mean_coordination": 6.514, "mean_bond_length_angstrom": 2.264, "formation_energy_ev_per_atom": -3.742, "static_dielectric_constant": 20.742, "refractive_index": 2.059, "tauc_gap_ev": 5.234, "bulk_modulus_gpa": 103.749, "shear_modulus_gpa": 38.093, "electronic_dielectric_constant": 4.115, "hse06_gap_between_levels_at_gamma_ev": 4.988, "failures": [], "structure_from_the_learned_potential": {"cubic_cell_side_angstrom": 11.245, "positions_angstrom": {"Hf": [[2.598, 4.771, 3.716], [0.183, 8.76, 10.016], [4.718, 9.865, 8.349], [8.473, 3.615, 4.735], [3.867, 4.441, 8.424], [2.482, 0.876, 7.073], [4.846, 10.266, 4.619], [1.017, 6.168, 8.534], [0.399, 0.367, 1.314], [8.882, 6.118, 6.832], [0.521, 6.501, 5.326], [3.747, 7.288, 10.103], [10.984, 9.307, 6.782], [3.025, 10.448, 10.868], [7.41, 3.831, 8.677], [9.667, 5.766, 2.852], [0.505, 3.37, 6.917], [5.086, 2.771, 5.992], [0.226, 2.56, 4.088], [0.996, 10.26, 4.232], [9.313, 9.269, 1.176]], "La": [[10.506, 0.65, 9.424], [5.334, 4.659, 0.613], [8.197, 8.751, 4.634], [5.696, 1.417, 10.323], [7.847, 0.673, 6.855], [9.353, 6.097, 10.675], [1.503, 7.75, 2.042], [5.727, 8.851, 1.435], [7.559, 0.731, 2.933], [4.753, 7.01, 6.102], [9.051, 2.785, 0.695], [3.59, 1.535, 2.712], [1.457, 4.124, 0.329], [7.846, 8.75, 9.059]], "O": [[7.826, 8.258, 0.157], [1.078, 7.573, 7.026], [4.463, 9.368, 6.479], [0.032, 5.008, 9.953], [10.338, 7.507, 8.829], [1.486, 10.523, 6.221], [3.394, 5.131, 10.382], [7.31, 7.252, 6.269], [10.878, 5.303, 7.144], [5.065, 4.717, 6.78], [10.316, 10.274, 5.075], [8.078, 5.868, 8.666], [3.41, 6.449, 8.183], [0.063, 2.027, 0.11], [10.764, 7.861, 0.534], [9.134, 7.613, 2.65], [6.904, 2.351, 4.879], [0.823, 0.857, 3.251], [0.156, 9.779, 2.271], [0.948, 8.284, 4.381], [0.439, 6.01, 3.237], [2.47, 0.544, 1.035], [2.705, 6.307, 4.989], [7.776, 4.3, 10.748], [9.638, 5.406, 4.859], [0.857, 1.736, 8.095], [9.147, 10.056, 7.516], [0.978, 4.343, 5.105], [6.989, 1.768, 0.92], [4.206, 2.698, 0.725], [6.533, 10.754, 8.533], [3.508, 0.287, 8.86], [5.459, 8.117, 8.981], [5.53, 3.831, 9.523], [0.368, 10.086, 8.504], [2.916, 5.576, 1.942], [7.767, 9.782, 2.431], [4.12, 3.549, 4.222], [6.914, 10.707, 5.121], [1.521, 3.291, 2.694], [8.026, 4.267, 6.659], [10.257, 4.778, 1.213], [3.245, 8.732, 0.662], [6.364, 2.305, 7.578], [9.576, 0.213, 1.238], [3.592, 2.653, 7.419], [9.618, 9.805, 10.377], [1.841, 4.375, 8.074], [8.592, 2.216, 9.142], [2.987, 10.316, 3.761], [9.597, 2.522, 3.289], [10.103, 2.692, 5.809], [7.968, 4.615, 3.026], [0.899, 10.468, 10.928], [5.038, 10.562, 10.994], [3.076, 9.094, 9.32], [5.484, 8.457, 3.985], [9.994, 7.655, 5.931], [5.184, 6.91, 0.238], [4.222, 0.867, 5.697], [1.475, 1.993, 5.625], [5.358, 0.011, 2.875], [1.595, 7.233, 10.208]]}}, "structure_relaxed_by_dft": {"cubic_cell_side_angstrom": 11.193, "positions_angstrom": {"Hf": [[2.537, 4.78, 3.698], [0.292, 8.705, 9.974], [4.668, 9.744, 8.317], [8.383, 3.626, 4.663], [3.872, 4.394, 8.378], [2.425, 0.875, 7.083], [4.789, 10.184, 4.588], [1.078, 6.122, 8.486], [0.429, 0.396, 1.302], [8.825, 6.098, 6.765], [0.506, 6.487, 5.319], [3.766, 7.196, 10.12], [10.96, 9.274, 6.797], [3.078, 10.414, 10.85], [7.374, 3.838, 8.614], [9.632, 5.761, 2.812], [0.423, 3.367, 6.924], [5.049, 2.716, 5.954], [0.182, 2.557, 4.109], [0.935, 10.221, 4.215], [9.317, 9.261, 1.154]], "La": [[10.418, 0.609, 9.422], [5.394, 4.504, 0.656], [8.164, 8.741, 4.595], [5.829, 1.284, 9.993], [7.918, 0.694, 6.724], [9.394, 6.07, 10.583], [1.529, 7.737, 2.048], [5.748, 8.747, 1.43], [7.396, 0.775, 2.824], [4.748, 6.943, 6.066], [9.024, 2.801, 0.669], [3.464, 1.54, 2.826], [1.574, 4.055, 0.368], [7.836, 8.683, 9.004]], "O": [[7.827, 8.222, 0.134], [1.096, 7.564, 7.011], [4.409, 9.281, 6.438], [0.063, 4.915, 9.818], [10.349, 7.51, 8.782], [1.466, 10.484, 6.188], [3.425, 5.074, 10.309], [7.255, 7.266, 6.251], [10.812, 5.318, 7.112], [5.12, 4.657, 6.791], [10.224, 10.275, 5.103], [8.041, 5.872, 8.599], [3.413, 6.409, 8.156], [0.1, 2.033, 0.113], [10.77, 7.828, 0.541], [9.092, 7.605, 2.63], [6.829, 2.346, 4.799], [0.849, 0.88, 3.252], [0.054, 9.783, 2.282], [0.871, 8.257, 4.374], [0.442, 5.98, 3.244], [2.49, 0.57, 1.03], [2.67, 6.286, 4.998], [7.787, 4.314, 10.648], [9.554, 5.393, 4.819], [0.832, 1.743, 8.103], [9.164, 10.089, 7.561], [0.915, 4.324, 5.105], [6.825, 1.908, 0.832], [3.832, 2.964, 1.007], [6.492, 10.664, 8.43], [3.53, 0.259, 8.861], [5.433, 8.032, 8.969], [5.522, 3.711, 9.491], [0.461, 10.073, 8.493], [2.852, 5.665, 1.962], [7.758, 9.786, 2.393], [4.058, 3.565, 4.267], [6.85, 10.673, 5.077], [1.454, 3.309, 2.718], [7.968, 4.247, 6.601], [10.237, 4.769, 1.19], [3.304, 8.674, 0.679], [6.366, 2.228, 7.514], [9.532, 0.261, 1.105], [3.619, 2.577, 7.441], [9.636, 9.721, 10.309], [1.882, 4.353, 7.909], [8.504, 2.175, 9.103], [2.919, 10.191, 3.73], [9.511, 2.52, 3.257], [9.976, 2.652, 5.791], [7.891, 4.631, 2.947], [0.945, 10.377, 10.945], [5.095, 10.48, 10.914], [3.028, 9.014, 9.323], [5.475, 8.39, 3.95], [9.935, 7.646, 5.925], [5.216, 6.778, 0.29], [4.137, 0.856, 5.606], [1.441, 2.003, 5.649], [5.261, 11.188, 2.844], [1.623, 7.116, 10.22]]}}, "run_times": ["melt and quench on the learned potential PET-MAD-S 1.6 (with VASP's single points, to correct its pressure), 6 runs (98 to 103 atoms): 3,716 to 12,374 s each on 4 vCPUs (AMD EPYC, Intel Xeon).", "r²SCAN+rVV10 relaxation in VASP, 6 runs (98 to 103 atoms): 585 to 4,659 s each on 16 vCPUs (AMD EPYC, Intel Xeon).", "r²SCAN response to a field in VASP, 4 runs (98 to 103 atoms): 1,738 to 3,389 s each on 16 vCPUs (AMD EPYC, Intel Xeon).", "r²SCAN+rVV10 force constants in VASP, 4 runs (98 to 103 atoms): 907 to 2,552 s each on 16 vCPUs (AMD EPYC).", "r²SCAN+rVV10 elastic constants in VASP, 6 runs (98 to 103 atoms): 1,480 to 4,938 s each on 16 vCPUs (AMD EPYC).", "HSE06 levels in VASP, 4 runs (98 to 103 atoms): 347 to 561 s each on 16 vCPUs (AMD EPYC, Intel Xeon).", "r²SCAN optical spectrum in VASP, 4 runs (98 to 103 atoms): 807 to 1,720 s each on 16 vCPUs (AMD EPYC)."]}